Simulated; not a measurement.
{"formula": "Cu8SiSe6", "space_group": "Pmn2_1", "property": "point defect", "of": {"defect": "F on Se's site", "site": ["Se", "2a", 0, 0.5035, 0.6096]}, "method": {"name": "r²SCAN supercell at one k-point, searched from several starting structures in PBEsol, corrected for its size, and set against HSE06's band edges", "program": "VASP 6.6.1, with our DFT code for the band edges and the permittivity, and pydefect 0.10.1 for the correction"}, "notes": ["Only the nearest neighbours are listed, so longer bonds may be left out.", "The remaining notes are on the crystal's structure and ground state.", "r²SCAN puts Cu's and Ag's filled d levels too high, so such a compound's gap is typically 0.6 to 1.1 eV too narrow, and can close."], "caution": "Some of these results are doubtful; see the notes after them.", "structure": {"cell": {"a": 7.23, "b": 7.201, "c": 10.213}, "sites": [["Cu", "2a", 0, 0.0866, 0], ["Cu", "2a", 0, 0.2516, 0.442], ["Cu", "4b", 0.2176, 0.601, 0.8134], ["Cu", "4b", 0.1886, 0.6492, 0.1274], ["Cu", "4b", 0.1868, 0.0032, 0.2069], ["Si", "2a", 0, 0.7547, 0.4762], ["Se", "2a", 0, 0.2838, 0.207], ["Se", "2a", 0, 0.5035, 0.6096], ["Se", "2a", 0, 0.7589, 0.9555], ["Se", "2a", 0, 1.0077, 0.6029], ["Se", "4b", 0.2396, 0.2519, 0.8557]], "relaxed_in": "r²SCAN", "starting_structure": "a measured one from the Crystallography Open Database"}, "values": {"host_band_gap_eV": 1.29, "stable_charges": [1, -1], "transition_levels": [{"charges": "+1/-1", "above_valence_band_eV": 1.16, "below_conduction_band_eV": 0.14}], "formation_energy_with_fermi_level_at_valence_band_top_eV": {"+1": 0.1, "-1": 2.4}, "formation_energy_with_fermi_level_in_mid_gap_eV": 0.74, "growth_for_these_energies": {"favours_the_defect": "most", "chemical_potentials_from_elements_at_0_K_eV": {"F": -3.98, "Se": -0.48}, "in_equilibrium_with": ["the phases into which the crystal would decompose, in its place", "elemental Cu", "solid Cu₃SiSe₄ from OQMD", "solid SiF₄ from the Materials Project"]}}, "ground_state": {"method": "r²SCAN", "program": "our DFT code", "energy_above_hull_meV_per_atom": 74, "magnetic_order": "none"}, "notes_on_the_results": {"notes": ["By its imaginary polar vibration the perfect crystal would distort at 0 K, and these numbers are for the undistorted form.", "Charges from +1 to −1 were calculated, in a supercell of 60 atoms whose images lie 10.2 Å apart. There, at one mean-value k-point, away from Γ, VASP relaxed 13 defect structures with PBEsol, and then, with r²SCAN, the best at each charge that the defect held. A relaxation stops, often at its first step in the second functional, once it is predicted to gain under 4 meV more in the first or 8 meV in the second, and that gain is counted. One that runs out of steps may have up to 50 meV left. The size correction (after Kumagai and Oba) uses a static permittivity taken as 16.4 to 18.5 by axis. In our DFT code's perturbation theory with r²SCAN a polar vibration is imaginary, at 25i cm⁻¹, so the crystal has no static permittivity of its own, and that vibration is taken as real and very soft. Of two sites it is on the one that is lowest at a charge of +1, by 0.42 eV in PBEsol. Its other charges were started only there, and on another site its levels may differ. Of the five sites that Se has, only three were calculated.", "Aligned by the mean electrostatic potential, HSE06's valence-band top lies 0.61 eV below r²SCAN's, and its conduction-band bottom 0.09 eV above r²SCAN's, whose gap is 0.60 eV with the supercell's settings. Unless it is said below, a deep level stays put while those edges move, so its depth changes by that edge's shift.", "The level (+1/−1) takes more than one electron at once (negative U), and there the charge 0 lies 0.13 eV higher by a hydrogen-like estimate.", "At a charge of +1, it has 1 Si at 1.62 Å, where Se had 1 Si at 2.26 Å and 5 Cu at 2.49 to 2.70 Å (of which 5 Cu are now 3.30 to 3.50 Å away), and lies 0.5 Å off the site, and 4 Cu atoms have moved 0.6 to 0.7 Å away from the defect's site. At a charge of −1, it has 1 Si at 1.72 Å and 2 Cu at 2.28 to 2.47 Å, where Se had 1 Si at 2.26 Å and 5 Cu at 2.49 to 2.70 Å (of which 3 Cu are now 2.94 to 3.44 Å away), and lies 1.3 Å off the site, and one Cu atom has moved 1.2 Å off its site.", "These energies put the crystal 74 meV per atom above its competing phases of other formulas, so it is taken as level with them, which narrows the chemical potentials' range or fixes them.", "It didn't settle on every site, so a lower one may have been missed.", "F₂ is taken as no richer than at 1000 K and 1 bar, and all else is at 0 K. No growth is in equilibrium with so unstable a crystal. Its own atoms' chemical potentials are on average 0.07 eV higher than those that are used, and one element's may be many times that, which would shift the formation energies, but not the levels."], "on_the_method": {"known_error": "Twenty donors' levels were 0.15 eV from measured ones on average, but the seven deeper than 0.1 eV were 0.4 off and the worst 1.4; formation energies were 0.5 eV off for Schottky and Frenkel pairs, nearly all in halides, and a like calculation of neutral oxygen vacancies was 0.8 eV off."}}, "run_times": {"this_property": ["Our DFT code, r²SCAN single point (30 atoms, 24 k-points): 47 s on 4 vCPUs (AMD EPYC).", "Our DFT code, HSE06 single point with band energies (30 atoms, 36 k-points, bands at 2 k-points): 11 min on 32 vCPUs (AMD EPYC).", "Our DFT code, r²SCAN single point with band energies (30 atoms, 32 k-points, bands at 4 k-points): 61 s on 4 vCPUs (AMD EPYC).", "Our DFT code, r²SCAN DFPT Γ-point phonons, permittivity and Born charges with their ground state (30 atoms, 72 k-points, further k-points of its own for the field's response): 12 min on 16 vCPUs (AMD EPYC).", "Our DFT code, r²SCAN DFPT Γ-point phonons with their ground state (30 atoms, 280 k-points): 26 min on 16 vCPUs (AMD EPYC).", "pydefect, finite-size charge corrections, 12 runs: 2 to 3 s each on 4 vCPUs (Intel Xeon), summing to 26 s.", "Its runs, timed or not, include those on the perfect crystal, and any on an element, but not those behind its hull of competing phases."]}}